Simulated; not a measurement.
{"formula": "GdBiO3", "space_group": "R-3", "property": "electric field gradients and quadrupole couplings", "method": {"name": "r²SCAN", "program": "dft", "known_error": "In our tests on 74 crystals, none a known magnet or with a U, 83 quadrupole couplings lay typically 10% from the measured ones, but small ones can be far off, and in four salts with nearly degenerate d orbitals Fe's Mössbauer splittings were mostly 1.6 to 3 times too large."}, "notes": ["The gradients are for atoms at rest. Vzz is the tensor's principal value of largest size. A coupling is the size of eQVzz/h, for the isotope's tabulated quadrupole moment Q (Stone, IAEA, INDC(NDS)-0833, 2021, and for Bi arXiv:2503.19488). The gradients are calculated with harder PAW data than usual, which can change the gradients at elements other than Bi by about a tenth.", "Spin–orbit coupling is left out, which can move the gradients at and beside Gd and Bi. In our tests it moved some heavy elements' by next to nothing, and Bi's in Bi₂Se₃ by over half.", "The gradient at Gd is less sure than the known error says: in our tests on three metals, Gd's was 0.4 to 1.6 times the measured one.", "The gradients are those of the magnetic state, whose order, uneven filling of the orbitals or slight distortion can give a site a gradient or an asymmetry that the structure's symmetry forbids. Where it makes a site's atoms differ, the largest is given. An NQR line leaves out the hyperfine field of that order, which would split it.", "The remaining notes are on the crystal's structure and ground state.", "With spin–orbit coupling a gap in r²SCAN is usually too narrow, so it needn't be nearer the real one than the gap without.", "r²SCAN can choose the wrong magnetic order, or give one to a crystal that really has none."], "structure": {"cell": {"a": 6.103, "c": 14.778}, "sites": [["Gd", "6c", 0, 0, 0.1365], ["Bi", "6c", 0, 0, 0.3562], ["O", "18f", 0.0405, 0.2867, 0.7454]], "relaxed_in": "r²SCAN", "starting_structure": "a calculated one from the Alexandria database"}, "values": {"sites": {"Gd": {"Vzz_1e21_V_per_m2": 6.98, "asymmetry": 0.0, "isotope": "155Gd", "quadrupole_coupling_size_MHz": 214, "highest_NQR_line_MHz": 107}, "Bi": {"Vzz_1e21_V_per_m2": -42.7, "asymmetry": 0.0, "Vzz_axis": "along c", "isotope": "209Bi", "quadrupole_coupling_size_MHz": 436, "highest_NQR_line_MHz": 72.6}, "O": {"Vzz_1e21_V_per_m2": 4.36, "asymmetry": 0.64, "isotope": "17O", "quadrupole_coupling_size_MHz": 2.7, "highest_NQR_line_MHz": 0.758}}}, "ground_state": {"method": "r²SCAN", "program": "dft", "energy_above_hull_meV_per_atom": 81, "magnetic_order": "antiferromagnetic"}, "notes_on_the_results": {"notes": ["By Löwdin's projections, Bi's p orbital along the axis of Vzz holds 0.65 electrons, and the two across it 0.53 each on average. These counts move charge from anions to cations, so they compare only between sites with like neighbours, and to about 0.03 electron. In our tests an imbalance of under 0.2 electron followed the gradient poorly.", "The remaining notes are on the crystal's structure and ground state.", "Without spin–orbit coupling, a wide gap in r²SCAN of an oxide of Bi is typically within about 10% of the measured edge of absorption."]}, "run_times": {"this_property": ["r²SCAN single point with electric field gradients (10 atoms, 6×6×6 k-mesh, spin-polarised, 800 eV cutoff): 1.7 min on 4 vCPUs (AMD EPYC).", "r²SCAN single point (10 atoms, 6×6×6 k-mesh, spin-polarised): 69 s on 4 vCPUs (AMD EPYC).", "Together these used 11 vCPU-minutes."]}}